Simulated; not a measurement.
{"formula": "La6P5Te", "space_group": "C2/m", "property": "orbital make-up of the electronic states", "method": {"name": "r²SCAN+rVV10, with Löwdin's projections of the states", "program": "our DFT code", "known_error": "In our tests on 61 crystals, our DFT code and VASP agreed within 0.05 eV on a centre and 1 point on a share nine times in ten, but another choice of orbitals often changes a share by 10 to 60% of itself, and typically moves a centre by 0.1 eV, or by 0.3 for an early metal's d and 0.7 for a metal's p."}, "notes": ["Our DFT code projects the states on free atoms' orbitals, made orthogonal by Löwdin's method, and our own script averages over energy, so counts and shares are approximate.", "A shell's centre is the mean energy of the middle 80% of its filled states, over all its element's atoms, and its marks are the means around their 10% and 90% points. Its count includes its share of the bonds, so a formally empty shell has one too.", "Energies are from the Fermi level, and states are counted down to −12 eV, or −17 for La 5d, P 3p, Te 5s and Te 5p. A shell may have gaps between its marks, so its centre is a mean and needn't be a level. Weight in a distant band can pull a mark far out, and the centre too.", "Densities of states are of both spins, and are converged to about 5%, except beside narrow peaks and in dips. Those at the Fermi level are averaged over about 0.1 eV, so beside a steep edge they take in its tail.", "The rest of the states lies in shells that aren't named, such as most elements' outer s, or in no orbital, as between the atoms. Most metals' empty p shells aren't projected on, so their neighbours' counts and shares take in part of that weight.", "The d shell of La is wide enough to take in part of the neighbours' states, so its weight in the filled states and at the Fermi level can be too high.", "The f shell of La is empty in the free atom, so its count is mixed in from other states, and its weight in the filled states and at the Fermi level depends much on the projection.", "These states are calculated without spin–orbit coupling, which would split Te 5p."], "values": {"filled_shells": {"La 5d": {"electrons_per_atom": 1.9, "centre_eV": null, "lower_mark_eV": null, "upper_mark_eV": -1.3}, "La 4f": {"electrons_per_atom": 0.2, "centre_eV": -2.01, "lower_mark_eV": -5.2, "upper_mark_eV": -1.1}, "P 3p": {"electrons_per_atom": 3.9, "centre_eV": -2.23, "lower_mark_eV": -3.2, "upper_mark_eV": -1.6}, "Te 5s": {"electrons_per_atom": 1.5, "centre_eV": -11.68, "lower_mark_eV": -11.7, "upper_mark_eV": -11.3}, "Te 5p": {"electrons_per_atom": 4.3, "centre_eV": -3.45, "lower_mark_eV": -4.0, "upper_mark_eV": -2.1}}, "states_at_the_fermi_level_per_eV_per_atom": 0.21, "mean_states_per_eV_per_atom_in_ranges_from_the_fermi_level": {"−1.5 to 0 eV": 0.17, "−0.3 to 0 eV": 0.17, "0 to 0.3 eV": 0.26, "0 to 1.5 eV": 0.51}, "shares_at_the_fermi_level_percent": {"La 5d": 76, "P 3p": 11, "La 4f": 9, "Te 5p": 2, "the rest": 4}, "states_at_the_fermi_level_per_eV_per_atom_of_its_element": {"La 5d": 0.31, "La 4f": 0.035, "P 3p": 0.053, "Te 5s": 0.001, "Te 5p": 0.042}}, "structure": {"cell": {"a": 7.496, "b": 12.975, "c": 7.483, "beta": 109.55}, "sites": [["La", "4i", 0.2374, 0, 0.7596], ["La", "8j", 0.2388, 0.175, 0.2422], ["P", "2a", 0, 0, 0], ["P", "4g", 0, 0.337, 0], ["P", "4h", 0, 0.1672, 0.5], ["Te", "2d", 0, 0.5, 0.5]], "relaxed_in": "r²SCAN+rVV10", "starting_structure": "a calculated one from the Alexandria database"}, "ground_state": {"method": "r²SCAN+rVV10", "program": "our DFT code", "energy_above_hull_meV_per_atom": 4, "magnetic_order": "none"}, "notes_on_the_results": {"notes": ["Part of La 5d lies far down, among the s bands, which pull its lower mark down to −8.4 eV, and can pull its centre too, which comes out at −2.91 eV, so neither is given as a value.", "Within 1.5 eV of the Fermi level the density of states, per eV and atom and averaged over about 0.1 eV, is highest (0.90) at the upper end of that range. Unaveraged, it is under 0.002, as in a gap or a very light band, from about −1.04 to −0.79 eV."]}, "run_times": {"this_property": ["Our DFT code, r²SCAN+rVV10 single point with density of states (12 atoms, 180 k-points, 1,210-point k-mesh for the density of states): 66 s on 16 vCPUs (AMD EPYC)."]}}